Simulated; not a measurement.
{"formula": "CaAg4In4", "space_group": "I4/m", "property": "relaxed structure and formation energy", "method": {"name": "r²SCAN", "program": "dft", "known_error": "On alloys and other crystals with few anions or none in our tests, it missed measured formation enthalpies by 0.05 eV per atom and volumes by 1.5% on average. Its competing phases and elements may have used any of our builds. Put on one zero, their energies agreed within 0.13 meV per atom in nine of ten, but about one magnetic run in fifty ended in another state."}, "notes": ["A learned potential took the relaxation's first steps, and DFT finished it. No distortion of lower symmetry was looked for, except any that an order of spins or orbitals brings, so the crystal may be unstable against one.", "The hull is built from a list of measured and predicted phases of these elements, in the same method. Most of those were relaxed by a learned potential and then loosely by DFT, which in a few left the potential's cell as it was.", "In our tests the cohesive energies of 22 transition metals missed by 0.4 eV per atom on average, and a compound carries its elements' errors in proportion.", "The states at the Fermi level are averaged over about 0.1 eV.", "The formation energy is relative to fcc Ca, fcc Ag and tetragonal In.", "Our list of phases has no other structure of this formula, so none was compared."], "structure": {"cell": {"a": 9.233, "c": 4.877}, "sites": [["Ca", "2a", 0, 0, 0], ["Ag", "8h", 0.3034, 0.4001, 0], ["In", "8h", 0.0994, 0.6364, 0]], "relaxed_in": "r²SCAN", "before_relaxation": {"source": "a calculated one from the Alexandria database", "space_group": "I4/m", "cell": {"a": 9.265, "c": 4.971}, "sites": [["Ca", "2a", 0, 0, 0], ["Ag", "8h", 0.3016, 0.399, 0], ["In", "8h", 0.0953, 0.6392, 0]]}}, "values": {"formation_energy_eV_per_atom": -0.127, "energy_above_hull_meV_per_atom": 114, "cohesive_energy_eV_per_atom": 2.7, "band_gap_eV": 0.0, "states_at_fermi_level_per_eV_per_atom": 0.31, "unenhanced_sommerfeld_coefficient_mJ_per_K2_per_mol_of_atoms": 0.74, "density_g_per_cm3": 7.44, "volume_Å3_per_atom": 23.09, "magnetic_order": "none", "dimensions_of_bonding": 3, "is_polar": false, "nearest_neighbours_Å": {"Ag–In": 2.83, "Ca–Ag": 3.18}, "neighbours": {"Ca": "8 Ag at 3.18 Å and 4 In at 3.48 Å", "Ag": "4 In (1 at 2.83 and 3 at 2.88 Å), 2 Ag at 2.88 Å and 2 Ca at 3.18 Å", "In": "4 Ag (1 at 2.83 and 3 at 2.88 Å), 5 In (1 at 3.12 and 4 at 3.29 Å) and 1 Ca at 3.48 Å"}, "lowest_mixture_of_other_formulas": [{"formula": "CaAg6In6", "space_group": "Immm", "share_of_atoms": 0.481, "formation_energy_eV_per_atom": -0.192, "structure_is_from": "Alexandria"}, {"formula": "Ag3In", "space_group": "Pmmn", "share_of_atoms": 0.296, "formation_energy_eV_per_atom": -0.054, "structure_is_by_analogy": true}, {"formula": "CaIn2", "space_group": "P6_3/mmc", "share_of_atoms": 0.222, "formation_energy_eV_per_atom": -0.594, "structure_is_from": "the Materials Project"}], "energy_above_that_mixture_meV_per_atom": 114}, "notes_on_the_results": {"notes": ["No lower state came from starting with parallel spins."]}, "run_times": {"relaxation_and_ground_state": ["The learned potential PET-MAD, first guess at the structure, which DFT may not use (9 atoms): 15 s on 4 vCPUs (AMD EPYC).", "r²SCAN single point, 5 runs (9 atoms): from 12 s (160 k-points, light settings) to 40 s (500 k-points) on 4 vCPUs (Intel Xeon), summing to 1.9 min.", "r²SCAN relaxation (9 atoms, 180 k-points, 5 steps): 8 s on 16 vCPUs (Intel Xeon).", "r²SCAN single point with band energies (9 atoms, 256 k-points, bands at 166 k-points): 12 s on 16 vCPUs (AMD EPYC).", "Together these used 14 vCPU-minutes."]}}